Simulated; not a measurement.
{"formula": "LaTiN2", "space_group": "Pmmn", "property": "optical response and colour of a metal", "method": {"name": "r²SCAN", "program": "dft", "known_error": "In our tests on 21 metals, its reflectance near 633 nm missed the measured one by 4 percentage points in the median, but by 19 to 28 in copper, TiN and AuAl₂, and in an earlier test by 38 in VN."}, "notes": ["The spectrum is that of independent particles, without local fields or spin–orbit coupling. The free electrons' damping isn't calculated, but taken as 0.1 eV. The transitions between bands are smeared by 0.1 eV, and their lifetimes, which would smooth peaks and dips, are left out.", "A reflectance is a flat surface's at normal incidence, and the colour is that of its mirror reflection in daylight. They and ε are means over polarisations. The film is free-standing and has that mean ε, and the sunlight is AM1.5G. The sphere is far smaller than the wavelength, and a value for a range is a mean over photon energy. The dip is the lowest clear local minimum from 390 to 750 nm, and its place is only rough.", "r²SCAN misplaces the f levels of La, so the transitions from or to them are unreliable.", "The lowest plasmon is taken as the first energy at which ε₁ rises through zero with an ε₂ under 2, or under 5 if that zero is sharp. The strongest peak of energy loss can lie far higher. Over 8 eV ε₁ often grazes zero, so the plasmon can be many eV wide, and another zero could have counted. Its energy hasn't been tested against measurement."], "values": {"unscreened_plasma_energy_of_free_electrons_eV": 3.61, "least_unscreened_plasma_energy_over_polarisations_eV": 3.09, "polarisation_of_plasmon_and_onset": "along a", "lowest_plasmon_eV": 12.6, "interband_onset_eV": null, "reflectance_percent": {"450 nm": 21, "550 nm": 19, "633 nm": 40, "650 nm": 41}, "permittivity_at_633_nm": {"ε1": -0.16, "ε2": 5.7}, "dip_in_reflectance": {"wavelength_nm": 510, "reflectance_percent": 15}, "interband_ε2": {"0.5 eV": 28, "0.75 eV": 15, "1 eV": 12, "1.25 eV": 12, "1.5 eV": 10, "2 eV": 5.2, "3 eV": 3.5, "5 eV": 7.7}, "plasmonic_quality_−ε1/ε2_at_633_nm": 0.03, "colour_CIELAB": {"L*": 55, "a*": 22, "b*": 5, "C*": 23}, "sunlight_absorbed_by_an_opaque_piece_percent": 59, "daylight_through_a_10_nm_film_percent": 67, "width_of_hyperbolic_range_eV": 0.0, "absorption_of_a_small_sphere_in_water_um2_per_um3": {"400 to 700 nm": 17, "700 to 1350 nm": 12}, "mean_interband_ε2_from_800_to_2500_nm": 14}, "structure": {"origin_choice": 2, "cell": {"a": 3.51, "b": 4.098, "c": 7.78}, "sites": [["La", "2a", 0.25, 0.25, 0.1593], ["Ti", "2a", 0.25, 0.25, 0.5815], ["N", "2a", 0.25, 0.25, 0.8352], ["N", "2b", 0.25, 0.75, 0.5575]], "relaxed_in": "r²SCAN", "starting_structure": "a calculated one, made by putting other elements into a structure from the Materials Project or the Crystallography Open Database and relaxing it with the learned potential PET-OMat"}, "ground_state": {"method": "r²SCAN", "program": "dft", "energy_above_hull_meV_per_atom": 22, "magnetic_order": "none"}, "notes_on_the_results": {"notes": ["The free electrons' plasma energy is 3.61 eV (3.9 along a, 3.7 along b and 3.1 along c). The plasmon is given for light polarised along a, where the crystal conducts best. That polarisation's ε₁ first rises through zero at 2.14 eV, but with an ε₂ of 2.8 that is too damped to count as a plasmon. With such a loss a zero counts only if its width is under a fifth of its energy, and this one's width is 0.56 eV. The lowest zero that is sharp, or has little loss, is the plasmon at 12.60 eV. By axis, the lowest plasmons are: none under 8 eV (a zero at 2.14 eV is too damped) along a, 2.13 eV along b and none under 8 eV (a zero at 0.99 eV is too damped) along c.", "Up to 8 eV, the mean ε₂ of the transitions between bands has local peaks of 28 at 0.5 eV, 8.1 at 5.2 eV and 8.5 at 6.9 eV. For light polarised along a, the ε₂ of the transitions between bands is already over 1 at 0.3 eV, the lowest energy that is looked at, so no onset is given. A clear window, in which it stays under 1 just above the plasmon, is looked for only where the plasmon lies under 5 eV.", "At 633 nm, by axis, ε is −2.1 + 4.1i along a, −2.5 + 5.5i along b and 4.1 + 7.4i along c. Depending on the polarisation, it reflects 43% along a, 45% along b and 31% along c, a contrast of 14 points.", "Between 0.5 and 5 eV, a small sphere of it in water absorbs with its most prominent peak at 2.01 eV, where its cross-section for each volume is 34 μm² per μm³ and ε is −1.5 + 3.6i for the polarisation that absorbs most. The sphere's plasmon needs ε₁ near −3.5 and a small ε₂.", "From 6.92 eV to 8 eV, the highest that is looked at, ε₁ is negative for one polarisation and positive for another, and that is the widest of several such stretches. But to count as hyperbolic it has to be larger in size than ε₂ in both, and no such range is 0.05 eV wide. Within that stretch it comes nearest at 7.24 eV, where ε is 2.0 + 5.5i along a, 2.1 + 10i along b and −1.1 + 7.0i along c."]}, "run_times": {"this_property": ["r²SCAN single point with independent-particle optics (8 atoms, 504 k-points, 252-point k-mesh for the optics, 105 bands, k·p interpolation between the k-points): 60 s on 4 vCPUs (AMD EPYC)."]}}